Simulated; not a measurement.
{"material": "amorphous SiO₂/largely crystalline HfO₂ with an oxide layer of 50% Ba and 50% W", "family": "dipole layers between amorphous silica and largely crystalline hafnia", "design": {"dopant": "Ba", "codopant": "W", "share": 50}, "added_cations_1e14_per_cm2": {"Ba": 3.63, "W": 3.63}, "method": "Learned potentials made this structure. NEP89 quenched the two films, and PET-MAD relaxed them, and then, with every mass set to 25 u, melted the middle of the stack at 5000 K, held it at 3200 K for 4.5 ps, cooled it to 1400 K in 9 ps and then to 100 K, and relaxed it. r²SCAN at 500 eV (PAW, Γ point, dipole correction) then relaxed it for up to 12 steps, towards 0.12 eV/Å. Atoms tagged 0 stayed where the potentials put them, and those tagged 2 moved as one body. The undoped stacks' and crystalline oxides' values were calculated beforehand in the DFT code, with the same PAW files. A threshold shift is the vacuum step of a blank, which is the same stack with a layer of HfO₂, less this stack's.", "check_against_measurements": "This method missed its check: for six elements, differences between mean shifts were 0.32 V off, where 0.25 was allowed and predicting no change gives 0.44. That supports a large change's direction, and not its size. The other quantities are unchecked. No measured shift was compared for Ba. No measured shift was compared for W.", "limits": "There is no silicon channel, gate metal or fixed charge, and the layer was put at the interface by hand. The potentials have no explicit long-range electrostatics. PET-MAD's energies favour large dipoles more than r²SCAN's do, so it probably exaggerates differences between layers. The slab's free faces can set its gap. The melt's height is fixed by an assumed volume for each oxide, which the added thickness mostly repeats.", "note": "This is one small glass. Its step scatters from glass to glass by 0.6 to 1.2 V, depending on the layer, so only the mean of many is a prediction. A state's shares are as the DFT code divides it among the atoms, and another division would give other shares.", "zero_of_the_shifts": "The blank only adds HfO₂ to HfO₂, which should shift nothing, yet its vacuum step lies 0.26 ± 0.05 V from that of the stack with no layer, for an unknown cause. So the zero of these shifts is unsure by about that much, and those from the blank were mostly more negative than the measured ones.", "threshold_shift_of_all_cells_V": {"mean": -0.804, "standard_error": 0.086, "cells": 128, "mean_from_the_stack_with_no_layer": -0.54}, "r2SCAN": {"vacuum_step_hafnia_less_silica_eV": -1.293, "slab_gap_eV": 3.123, "highest_filled_state_shares": {"O": 0.95, "Si": 0.05, "Hf": 0.0, "Ba": 0.0, "W": 0.0}, "lowest_empty_state_shares": {"O": 0.41, "Si": 0.0, "Hf": 0.04, "Ba": 0.01, "W": 0.54}, "threshold_shift_V": -0.291, "largest_force_left_eV_per_angstrom": 0.254, "dopants": {"Ba": {"effective_coordination_number": 6.37, "oxygen_bond_angstrom": 2.752, "share_of_its_oxygens_on_Si": 0.48, "share_of_its_oxygens_on_Hf": 0.24}, "W": {"effective_coordination_number": 4.43, "oxygen_bond_angstrom": 1.829, "share_of_its_oxygens_on_Si": 0.12, "share_of_its_oxygens_on_Hf": 0.41}}, "Si_O_Si_bridges": 46, "oxygens_on_one_Si": 5, "O_O_bonds": 0}, "structure_from_the_learned_potentials": {"cell_angstrom": [10.5, 10.5, 30.0], "elements": "O O Si O O O O Si O O O Si O O O Si O Si Si O O O O O O O Si O Si Si O O O Si O O Si O Si O Si O O O O Si O O Si O Si O O O O Si O O Si O O Si Si O O Si Si O Si Si O O O Hf O Hf O Hf Hf Hf Hf Hf O O O O O Hf O O O O O O O Hf O Hf O Hf O Hf O O Hf O Hf O Hf O O O Hf O O O O Hf O O O O O Hf O Hf Hf O O O Hf O Hf O O O O Hf O Hf O O O O O O O O O O O O O Ba O W O W Ba Ba O Ba O O O W W O", "tags": "011101100111100111110100110110010101000001100110000011000111101100001101111222121222221211121211222122211122121111222122121211211211111122222121111111111111111111111111", "positions_angstrom": [[8.967, 6.445, 8.161], [8.427, 10.293, 10.359], [1.479, 3.632, 12.042], [5.015, 6.877, 9.647], [9.405, 0.626, 8.047], [8.921, 6.775, 12.628], [0.311, 4.75, 12.349], [9.169, 3.607, 6.292], [5.308, 5.463, 5.334], [5.411, 3.621, 13.347], [7.59, 8.997, 12.665], [7.683, 7.565, 11.915], [1.772, 9.93, 12.121], [7.286, 8.563, 7.925], [1.901, 3.538, 7.574], [0.574, 0.57, 11.736], [8.639, 2.365, 10.99], [2.05, 4.35, 8.985], [9.678, 10.269, 9.369], [2.822, 9.44, 9.663], [4.008, 9.13, 7.414], [3.648, 4.703, 9.089], [6.119, 5.39, 7.766], [0.86, 5.498, 8.835], [4.408, 2.607, 11.062], [6.516, 1.068, 10.862], [3.455, 10.267, 8.409], [8.297, 4.284, 12.657], [3.078, 9.424, 11.253], [6.698, 5.622, 6.214], [3.082, 10.198, 5.252], [0.473, 0.405, 10.118], [2.336, 0.606, 7.586], [8.097, 0.898, 11.546], [7.866, 4.524, 5.867], [1.191, 2.0, 12.236], [9.377, 0.523, 6.42], [7.292, 7.122, 5.859], [1.704, 3.716, 5.972], [3.676, 7.601, 5.118], [1.979, 0.696, 5.991], [4.199, 0.084, 11.507], [6.157, 6.993, 12.117], [3.804, 6.419, 7.298], [4.608, 0.813, 8.932], [5.166, 3.887, 11.786], [6.51, 4.11, 10.847], [8.884, 2.026, 5.968], [8.414, 7.812, 8.836], [9.402, 3.874, 7.877], [4.685, 5.792, 8.489], [0.396, 0.261, 5.843], [1.737, 3.674, 10.418], [2.605, 3.88, 13.14], [2.661, 4.949, 5.409], [9.754, 5.168, 8.782], [0.123, 4.007, 5.61], [9.564, 5.247, 14.715], [8.098, 3.861, 11.084], [4.319, 5.329, 11.664], [7.856, 7.554, 10.322], [7.172, 8.71, 6.291], [9.495, 5.302, 13.133], [9.036, 4.839, 10.204], [8.358, 9.813, 5.922], [4.127, 9.036, 5.797], [3.829, 6.07, 5.715], [2.122, 2.226, 5.415], [4.802, 6.824, 11.239], [4.996, 1.166, 10.516], [5.762, 9.239, 5.625], [9.782, 8.711, 8.923], [6.034, 0.912, 15.375], [7.569, 3.239, 19.18], [4.895, 1.409, 18.921], [3.878, 9.375, 23.347], [0.376, 5.494, 24.827], [2.125, 1.538, 24.45], [3.939, 8.219, 19.658], [7.373, 4.131, 23.357], [5.632, 5.576, 20.742], [2.126, 6.79, 24.455], [9.116, 5.541, 22.875], [7.378, 7.939, 24.882], [9.114, 0.29, 22.864], [0.376, 7.936, 24.877], [9.074, 9.638, 19.296], [0.375, 4.128, 23.352], [3.832, 4.381, 21.232], [4.214, 2.616, 16.534], [7.198, 1.662, 20.529], [5.629, 8.26, 23.066], [9.25, 7.15, 19.071], [2.125, 5.54, 22.871], [5.655, 9.412, 19.35], [0.372, 8.337, 19.465], [7.373, 2.686, 24.879], [7.375, 9.377, 23.347], [9.122, 3.014, 23.063], [9.143, 5.783, 20.712], [9.125, 8.26, 23.063], [0.374, 9.376, 23.348], [7.37, 0.244, 24.821], [0.365, 6.893, 20.988], [7.459, 8.36, 19.45], [0.511, 9.611, 21.071], [9.121, 1.54, 24.449], [5.624, 3.014, 23.066], [2.125, 0.494, 20.711], [5.627, 5.543, 22.873], [3.812, 9.606, 21.191], [4.141, 10.307, 16.99], [0.404, 3.086, 19.694], [3.828, 1.677, 21.106], [3.877, 0.241, 24.82], [2.127, 3.011, 23.06], [0.376, 2.684, 24.872], [9.033, 0.58, 20.689], [5.623, 0.291, 22.861], [3.876, 7.935, 24.877], [7.446, 4.382, 21.107], [2.126, 8.261, 23.063], [4.438, 5.643, 16.921], [5.627, 6.79, 24.46], [1.813, 0.228, 15.712], [3.729, 3.069, 19.637], [5.624, 1.537, 24.45], [5.382, 6.791, 19.065], [3.925, 6.872, 21.121], [0.368, 0.243, 24.82], [5.574, 0.436, 20.724], [6.888, 2.126, 17.52], [2.119, 5.798, 20.772], [9.626, 0.443, 12.394], [2.465, 9.71, 18.966], [2.099, 4.372, 19.31], [7.372, 5.494, 24.837], [9.124, 6.791, 24.459], [3.872, 2.683, 24.879], [3.876, 4.127, 23.354], [2.123, 0.288, 22.867], [5.243, 9.293, 14.083], [3.876, 5.493, 24.829], [7.364, 9.699, 21.219], [5.553, 3.988, 19.408], [7.35, 6.89, 20.82], [7.228, 4.794, 17.586], [9.267, 1.955, 19.145], [2.029, 1.881, 19.186], [7.874, 9.387, 15.368], [7.385, 1.042, 13.137], [6.498, 6.227, 15.39], [0.637, 8.834, 17.426], [7.424, 3.35, 14.935], [2.17, 7.226, 19.262], [5.251, 1.322, 17.043], [7.064, 7.752, 17.512], [6.127, 6.14, 17.132], [3.85, 5.851, 14.403], [3.463, 1.539, 13.862], [3.661, 7.937, 11.694], [9.283, 7.367, 16.104], [9.304, 4.421, 19.218], [0.361, 1.626, 21.095], [2.827, 8.117, 16.022], [2.298, 9.533, 16.883], [6.838, 9.991, 14.1], [0.376, 4.385, 21.257]]}, "structure_after_r2SCAN": {"cell_angstrom": [10.5, 10.5, 30.0], "elements": "O O Si O O O O Si O O O Si O O O Si O Si Si O O O O O O O Si O Si Si O O O Si O O Si O Si O Si O O O O Si O O Si O Si O O O O Si O O Si O O Si Si O O Si Si O Si Si O O O Hf O Hf O Hf Hf Hf Hf Hf O O O O O Hf O O O O O O O Hf O Hf O Hf O Hf O O Hf O Hf O Hf O O O Hf O O O O Hf O O O O O Hf O Hf Hf O O O Hf O Hf O O O O Hf O Hf O O O O O O O O O O O O O Ba O W O W Ba Ba O Ba O O O W W O", "tags": "011101100111100111110100110110010101000001100110000011000111101100001101111222121222221211121211222122211122121111222122121211211211111122222121111111111111111111111111", "positions_angstrom": [[8.967, 6.445, 8.161], [8.454, 10.248, 10.363], [1.507, 3.6, 12.002], [5.036, 6.871, 9.645], [9.405, 0.626, 8.047], [8.969, 6.714, 12.608], [0.336, 4.707, 12.277], [9.169, 3.607, 6.292], [5.308, 5.463, 5.334], [5.422, 3.527, 13.333], [7.696, 8.91, 12.715], [7.723, 7.508, 11.914], [1.809, 9.914, 12.121], [7.286, 8.563, 7.925], [1.901, 3.538, 7.574], [0.602, 0.54, 11.719], [8.675, 2.334, 10.984], [2.051, 4.35, 8.976], [9.693, 10.254, 9.354], [2.845, 9.442, 9.673], [4.008, 9.13, 7.414], [3.644, 4.714, 9.094], [6.119, 5.39, 7.766], [0.86, 5.498, 8.835], [4.417, 2.587, 11.04], [6.55, 1.069, 10.786], [3.455, 10.267, 8.409], [8.337, 4.234, 12.654], [3.121, 9.407, 11.258], [6.698, 5.622, 6.214], [3.082, 10.198, 5.252], [0.491, 0.374, 10.106], [2.336, 0.606, 7.586], [8.114, 0.868, 11.521], [7.866, 4.524, 5.867], [1.219, 1.971, 12.216], [9.377, 0.523, 6.42], [7.292, 7.122, 5.859], [1.704, 3.716, 5.972], [3.676, 7.601, 5.118], [1.979, 0.696, 5.991], [4.253, 0.06, 11.518], [6.195, 6.951, 12.109], [3.804, 6.419, 7.298], [4.608, 0.813, 8.932], [5.191, 3.842, 11.784], [6.535, 4.069, 10.852], [8.884, 2.026, 5.968], [8.414, 7.812, 8.836], [9.402, 3.874, 7.877], [4.685, 5.792, 8.489], [0.396, 0.261, 5.843], [1.754, 3.624, 10.383], [2.626, 3.857, 13.105], [2.661, 4.949, 5.409], [9.754, 5.168, 8.782], [0.123, 4.007, 5.61], [9.698, 5.22, 14.677], [8.123, 3.827, 11.078], [4.365, 5.298, 11.661], [7.88, 7.543, 10.325], [7.172, 8.71, 6.291], [9.549, 5.24, 13.107], [9.039, 4.823, 10.199], [8.358, 9.813, 5.922], [4.127, 9.036, 5.797], [3.829, 6.07, 5.715], [2.122, 2.226, 5.415], [4.834, 6.796, 11.235], [5.019, 1.152, 10.502], [5.762, 9.239, 5.625], [9.789, 8.701, 8.901], [5.828, 0.854, 15.115], [7.751, 2.493, 19.05], [5.183, 0.673, 18.817], [4.082, 8.573, 23.209], [0.581, 4.692, 24.688], [2.33, 0.737, 24.312], [4.174, 7.461, 19.47], [7.578, 3.329, 23.219], [5.869, 4.817, 20.638], [2.331, 5.989, 24.317], [9.321, 4.74, 22.737], [7.583, 7.137, 24.743], [9.318, -0.511, 22.725], [0.58, 7.135, 24.739], [9.25, 8.868, 19.194], [0.58, 3.326, 23.214], [4.012, 3.599, 21.088], [4.238, 2.278, 16.957], [7.402, 0.895, 20.389], [5.833, 7.459, 22.928], [9.379, 6.381, 19.02], [2.329, 4.738, 22.733], [5.862, 8.693, 19.208], [0.501, 7.545, 19.366], [7.578, 1.884, 24.741], [7.58, 8.575, 23.209], [9.327, 2.213, 22.925], [9.343, 4.985, 20.602], [9.33, 7.459, 22.925], [0.579, 8.574, 23.21], [7.575, -0.558, 24.683], [0.562, 6.098, 20.879], [7.623, 7.561, 19.455], [0.743, 8.823, 20.925], [9.326, 0.739, 24.311], [5.829, 2.213, 22.927], [2.351, -0.272, 20.571], [5.832, 4.741, 22.735], [4.018, 8.794, 21.048], [4.29, 9.875, 16.741], [0.589, 2.307, 19.529], [4.033, 0.9, 20.936], [4.082, -0.561, 24.682], [2.332, 2.21, 22.922], [0.581, 1.882, 24.734], [9.231, -0.178, 20.544], [5.828, -0.51, 22.723], [4.081, 7.134, 24.739], [7.659, 3.583, 20.974], [2.331, 7.46, 22.925], [4.572, 5.852, 16.918], [5.832, 5.988, 24.321], [1.768, 0.045, 15.957], [3.919, 2.342, 19.457], [5.828, 0.735, 24.312], [5.873, 6.164, 19.064], [4.146, 6.071, 20.904], [0.572, -0.558, 24.682], [5.772, -0.325, 20.596], [7.062, 1.515, 17.316], [2.323, 5.041, 20.626], [9.662, 0.413, 12.39], [2.852, 9.054, 18.787], [2.288, 3.638, 19.152], [7.577, 4.692, 24.699], [9.329, 5.99, 24.321], [4.077, 1.882, 24.741], [4.08, 3.326, 23.216], [2.327, -0.513, 22.729], [5.306, 8.995, 14.015], [4.08, 4.692, 24.691], [7.554, 8.923, 21.096], [5.754, 3.262, 19.305], [7.598, 6.113, 20.872], [7.219, 4.237, 17.436], [9.443, 1.186, 19.0], [2.229, 1.118, 19.046], [7.754, 9.445, 15.428], [7.372, 0.942, 13.062], [6.621, 5.699, 15.209], [0.825, 8.331, 17.427], [7.552, 3.113, 14.875], [2.343, 6.536, 19.152], [5.328, 0.899, 16.966], [7.393, 7.245, 17.341], [6.367, 5.757, 16.974], [3.968, 5.869, 14.362], [3.426, 1.561, 13.85], [3.698, 7.916, 11.686], [9.454, 7.505, 15.744], [9.463, 3.654, 19.049], [0.561, 0.845, 20.927], [2.737, 7.943, 15.605], [2.399, 9.164, 16.811], [6.783, 9.904, 14.056], [0.565, 3.583, 21.104]]}, "run_times": ["melt and quench of 2 cells with the learned potential PET-MAD, 64 runs (168 atoms): 2,217 to 6,016 s each on 4 vCPUs (AMD EPYC, Intel Xeon).", "r²SCAN relaxation, 128 runs (168 atoms): 144 to 1,282 s each on 16 vCPUs (AMD EPYC, Intel Xeon).", "HSE06 single point, 4 runs (168 atoms): 447 to 1,241 s each on 16 vCPUs (AMD EPYC, Intel Xeon)."]}